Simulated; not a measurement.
{"material": "amorphous SiO₂/largely crystalline HfO₂ with an oxide layer of 75% La and 25% Tl", "family": "dipole layers between amorphous silica and largely crystalline hafnia", "design": {"dopant": "Tl", "codopant": "La", "share": 75}, "added_cations_1e14_per_cm2": {"La": 5.44, "Tl": 1.81}, "method": "Learned potentials made this structure. NEP89 quenched the two films, and PET-MAD relaxed them, and then, with every mass set to 25 u, melted the middle of the stack at 5000 K, held it at 3200 K for 4.5 ps, cooled it to 1400 K in 9 ps and then to 100 K, and relaxed it. r²SCAN at 500 eV (PAW, Γ point, dipole correction) then relaxed it for up to 12 steps, towards 0.12 eV/Å. Atoms tagged 0 stayed where the potentials put them, and those tagged 2 moved as one body. The undoped stacks' and crystalline oxides' values were calculated beforehand in the DFT code, with the same PAW files. A threshold shift is the vacuum step of a blank, which is the same stack with a layer of HfO₂, less this stack's.", "check_against_measurements": "This method missed its check: for six elements, differences between mean shifts were 0.32 V off, where 0.25 was allowed and predicting no change gives 0.44. That supports a large change's direction, and not its size. The other quantities are unchecked. No measured shift was compared for Tl.", "limits": "There is no silicon channel, gate metal or fixed charge, and the layer was put at the interface by hand. The potentials have no explicit long-range electrostatics. PET-MAD's energies favour large dipoles more than r²SCAN's do, so it probably exaggerates differences between layers. The slab's free faces can set its gap. The melt's height is fixed by an assumed volume for each oxide, which the added thickness mostly repeats.", "note": "This is one small glass. Its step scatters from glass to glass by 0.6 to 1.2 V, depending on the layer, so only the mean of many is a prediction. A state's shares are as the DFT code divides it among the atoms, and another division would give other shares.", "zero_of_the_shifts": "The blank only adds HfO₂ to HfO₂, which should shift nothing, yet its vacuum step lies 0.26 ± 0.05 V from that of the stack with no layer, for an unknown cause. So the zero of these shifts is unsure by about that much, and those from the blank were mostly more negative than the measured ones.", "threshold_shift_of_all_cells_V": {"mean": -0.825, "standard_error": 0.069, "cells": 127, "mean_from_the_stack_with_no_layer": -0.556}, "r2SCAN": {"vacuum_step_hafnia_less_silica_eV": -0.478, "slab_gap_eV": 3.41, "highest_filled_state_shares": {"O": 0.95, "Si": 0.0, "Hf": 0.04, "Tl": 0.0, "La": 0.0}, "lowest_empty_state_shares": {"O": 0.3, "Si": 0.01, "Hf": 0.03, "Tl": 0.42, "La": 0.24}, "threshold_shift_V": -1.067, "largest_force_left_eV_per_angstrom": 0.038, "dopants": {"La": {"effective_coordination_number": 5.85, "oxygen_bond_angstrom": 2.438, "share_of_its_oxygens_on_Si": 0.4, "share_of_its_oxygens_on_Hf": 0.64}, "Tl": {"effective_coordination_number": 6.47, "oxygen_bond_angstrom": 2.868, "share_of_its_oxygens_on_Si": 0.79, "share_of_its_oxygens_on_Hf": 0.29}}, "Si_O_Si_bridges": 42, "oxygens_on_one_Si": 12, "O_O_bonds": 0}, "structure_from_the_learned_potentials": {"cell_angstrom": [10.5, 10.5, 29.0], "elements": "O Si Si Si O O O Si O O O O O O O Si O O Si Si O O Si O O Si O O Si O Si O Si O Si O O O Si O O O O O Si Si O O O Si O O O O Si O O Si O O O O O Si O Si O Si Si Si O O O O O Hf O Hf O O Hf Hf Hf Hf Hf O O O Hf O O O O Hf O Hf O O O O O O O O O O O O O Hf O Hf Hf O Hf Hf O O O O Hf Hf O O O Hf O O Hf O Hf Hf Hf O O O Hf O O O O Hf O O Tl O La Tl La O La O O La O O La O La O O O", "tags": "111010100110101011000100100011101000011111101111011010101000010100111010111121111111212121222221221212221222122122211111211122211122221122122121111111111111111111", "positions_angstrom": [[1.106, 5.957, 16.245], [7.337, 8.694, 10.234], [1.064, 8.81, 12.146], [6.634, 8.382, 7.327], [2.242, 2.316, 13.509], [3.826, 2.789, 8.642], [7.958, 9.729, 11.341], [9.465, 2.589, 8.094], [0.504, 2.255, 7.631], [7.66, 7.616, 12.951], [0.739, 8.468, 10.52], [0.215, 10.23, 7.588], [6.004, 8.112, 10.988], [9.564, 5.928, 5.907], [4.428, 3.783, 13.214], [0.152, 10.073, 5.953], [0.26, 3.4, 11.167], [6.213, 3.308, 11.131], [8.408, 1.641, 5.658], [4.251, 2.934, 7.102], [5.741, 6.997, 7.329], [3.325, 0.054, 14.407], [5.97, 5.375, 7.25], [7.142, 5.053, 6.186], [6.74, 5.737, 11.302], [5.689, 0.572, 5.92], [8.088, 7.968, 6.783], [10.138, 7.206, 8.218], [10.3, 1.874, 10.742], [2.078, 7.901, 12.994], [6.03, 4.696, 10.276], [8.391, 1.663, 7.292], [3.395, 3.748, 9.83], [6.766, 9.087, 8.769], [2.854, 0.858, 5.965], [1.548, 0.157, 5.293], [4.211, 0.313, 5.25], [0.971, 1.054, 9.844], [10.191, 7.39, 9.833], [7.088, 3.834, 13.671], [4.427, 4.941, 10.199], [8.365, 9.928, 14.044], [2.004, 4.532, 9.564], [4.683, 4.481, 6.803], [0.062, 4.672, 16.471], [1.927, 0.692, 13.851], [5.227, 6.81, 13.326], [9.164, 2.222, 9.626], [3.076, 2.492, 6.04], [5.941, 3.144, 12.755], [0.115, 5.986, 10.61], [6.43, 4.784, 8.685], [8.6, 7.644, 10.131], [9.149, 4.119, 7.698], [6.297, 7.053, 12.186], [2.651, 0.53, 7.576], [10.043, 8.504, 12.717], [9.586, 7.378, 6.684], [9.504, 0.503, 5.259], [8.792, 3.213, 5.259], [6.974, 1.133, 5.069], [3.244, 2.743, 11.098], [6.045, 9.573, 6.414], [2.973, 3.39, 12.551], [5.433, 1.809, 6.956], [8.686, 4.574, 6.204], [9.696, 1.312, 12.1], [8.511, 9.044, 12.733], [1.1, 4.733, 10.889], [1.196, 0.878, 8.21], [5.869, 1.584, 13.158], [10.424, 8.464, 5.787], [3.281, 0.061, 18.02], [4.626, 2.081, 16.27], [1.185, 10.308, 19.583], [8.303, 6.599, 18.541], [10.046, 1.251, 22.116], [2.996, 3.946, 19.834], [6.549, 7.898, 18.268], [8.361, 5.11, 19.934], [5.342, 0.833, 14.942], [10.078, 3.824, 19.793], [9.989, 9.25, 19.734], [6.456, 9.259, 19.832], [6.546, 5.03, 23.504], [3.157, 2.733, 18.23], [4.798, 8.982, 23.869], [4.775, 2.624, 20.239], [4.798, 7.614, 22.398], [6.622, 5.343, 18.079], [3.042, 3.779, 21.918], [6.546, 6.497, 22.11], [10.05, 3.779, 21.921], [10.046, 5.028, 23.507], [3.044, 1.25, 22.113], [4.772, 1.39, 18.501], [4.794, 3.732, 23.869], [1.299, 8.978, 23.87], [8.258, 10.402, 20.123], [10.045, 6.498, 22.114], [4.772, 10.439, 20.039], [1.298, 3.732, 23.881], [1.296, 0.921, 23.931], [8.296, 0.925, 23.93], [6.566, 2.632, 18.335], [8.293, 6.176, 23.928], [6.553, 3.777, 21.921], [4.797, 0.923, 23.923], [1.299, 2.674, 20.256], [4.797, 2.364, 22.397], [6.554, 9.027, 21.915], [8.177, 1.325, 18.681], [1.296, 7.613, 22.396], [1.295, 6.175, 23.928], [8.297, 7.615, 22.396], [1.346, 6.593, 18.579], [8.274, 2.613, 20.314], [9.444, 10.343, 17.85], [4.83, 5.153, 19.9], [1.336, 7.857, 20.228], [10.046, 10.275, 23.501], [3.023, 9.312, 19.675], [10.097, 7.73, 18.324], [9.801, 2.478, 18.286], [3.048, 6.499, 22.114], [6.549, 10.278, 23.5], [10.048, 9.028, 21.914], [3.013, 7.831, 18.2], [6.561, 4.023, 19.795], [8.218, 6.91, 16.407], [1.296, 2.366, 22.405], [8.298, 2.368, 22.403], [3.046, 10.275, 23.5], [8.302, 3.733, 23.88], [4.779, 7.879, 20.165], [8.268, 7.853, 20.2], [3.045, 5.027, 23.505], [6.55, 1.249, 22.11], [6.508, 0.076, 18.17], [4.798, 6.175, 23.931], [8.3, 8.982, 23.871], [4.788, 6.579, 18.43], [3.046, 9.027, 21.913], [10.04, 5.131, 18.0], [0.148, 8.113, 15.505], [1.494, 10.364, 12.484], [6.922, 5.232, 15.698], [9.254, 5.4, 12.997], [1.191, 1.187, 17.602], [0.733, 0.754, 14.955], [7.581, 9.284, 16.338], [7.25, 1.118, 15.665], [2.066, 4.752, 12.254], [3.79, 7.997, 14.65], [4.724, 6.182, 16.294], [9.31, 4.335, 15.498], [3.285, 4.072, 16.232], [1.093, 3.407, 16.454], [8.972, 1.747, 14.238], [5.529, 9.364, 15.304], [3.026, 5.316, 18.204], [1.229, 5.158, 19.962]]}, "structure_after_r2SCAN": {"cell_angstrom": [10.5, 10.5, 29.0], "elements": "O Si Si Si O O O Si O O O O O O O Si O O Si Si O O Si O O Si O O Si O Si O Si O Si O O O Si O O O O O Si Si O O O Si O O O O Si O O Si O O O O O Si O Si O Si Si Si O O O O O Hf O Hf O O Hf Hf Hf Hf Hf O O O Hf O O O O Hf O Hf O O O O O O O O O O O O O Hf O Hf Hf O Hf Hf O O O O Hf Hf O O O Hf O O Hf O Hf Hf Hf O O O Hf O O O O Hf O O Tl O La Tl La O La O O La O O La O La O O O", "tags": "111010100110101011000100100011101000011111101111011010101000010100111010111121111111212121222221221212221222122122211111211122211122221122122121111111111111111111", "positions_angstrom": [[0.303, 5.75, 15.871], [7.26, 8.6, 10.222], [0.942, 8.797, 11.984], [6.634, 8.382, 7.327], [2.104, 2.228, 13.429], [3.826, 2.789, 8.642], [7.831, 9.661, 11.316], [9.465, 2.589, 8.094], [0.504, 2.255, 7.631], [7.606, 7.532, 12.89], [0.608, 8.508, 10.387], [0.215, 10.23, 7.588], [5.95, 7.913, 10.928], [9.564, 5.928, 5.907], [4.352, 3.609, 13.081], [0.152, 10.073, 5.953], [0.245, 3.381, 11.119], [6.037, 3.098, 10.909], [8.408, 1.641, 5.658], [4.251, 2.934, 7.102], [5.741, 6.997, 7.329], [3.086, -0.152, 14.244], [5.97, 5.375, 7.25], [7.142, 5.053, 6.186], [6.764, 5.538, 11.295], [5.689, 0.572, 5.92], [8.088, 7.968, 6.783], [10.138, 7.206, 8.218], [10.249, 1.856, 10.739], [1.954, 7.813, 12.725], [5.983, 4.584, 10.237], [8.391, 1.663, 7.292], [3.344, 3.754, 9.8], [6.766, 9.087, 8.769], [2.854, 0.858, 5.965], [1.548, 0.157, 5.293], [4.211, 0.313, 5.25], [0.928, 1.045, 9.831], [10.11, 7.353, 9.812], [6.942, 3.374, 13.392], [4.392, 4.925, 10.198], [8.255, 9.83, 14.012], [1.969, 4.559, 9.54], [4.683, 4.481, 6.803], [-0.7, 4.47, 16.097], [1.746, 0.583, 13.72], [5.251, 6.507, 13.273], [9.13, 2.225, 9.613], [3.076, 2.492, 6.04], [5.751, 2.794, 12.501], [0.089, 5.99, 10.602], [6.43, 4.784, 8.685], [8.517, 7.553, 10.104], [9.149, 4.119, 7.698], [6.293, 6.876, 12.134], [2.651, 0.53, 7.576], [9.96, 8.482, 12.633], [9.586, 7.378, 6.684], [9.504, 0.503, 5.259], [8.792, 3.213, 5.259], [6.974, 1.133, 5.069], [3.12, 2.68, 11.001], [6.045, 9.573, 6.414], [2.867, 3.282, 12.462], [5.433, 1.809, 6.956], [8.686, 4.574, 6.204], [9.614, 1.321, 12.088], [8.421, 8.977, 12.686], [1.056, 4.729, 10.868], [1.196, 0.878, 8.21], [5.478, 1.259, 12.879], [10.424, 8.464, 5.787], [2.464, -0.246, 17.578], [4.066, 1.894, 15.888], [0.392, 9.974, 19.222], [7.455, 6.259, 18.112], [9.194, 0.906, 21.622], [2.168, 3.653, 19.367], [5.735, 7.575, 17.803], [7.52, 4.784, 19.501], [5.06, 0.643, 14.737], [9.215, 3.512, 19.321], [9.164, 8.954, 19.27], [5.642, 8.963, 19.327], [5.694, 4.685, 23.01], [2.369, 2.445, 17.747], [3.946, 8.637, 23.375], [3.919, 2.298, 19.772], [3.946, 7.269, 21.904], [5.769, 5.021, 17.663], [2.19, 3.435, 21.425], [5.694, 6.153, 21.616], [9.198, 3.434, 21.428], [9.194, 4.684, 23.013], [2.192, 0.906, 21.619], [3.969, 1.073, 18.052], [3.942, 3.388, 23.375], [0.447, 8.634, 23.376], [7.412, 10.088, 19.512], [9.193, 6.154, 21.62], [3.963, 10.116, 19.584], [0.446, 3.387, 23.387], [0.444, 0.577, 23.437], [7.444, 0.58, 23.436], [5.711, 2.327, 17.907], [7.441, 5.832, 23.434], [5.701, 3.433, 21.427], [3.945, 0.578, 23.429], [0.444, 2.322, 19.7], [3.945, 2.019, 21.904], [5.702, 8.682, 21.421], [7.333, 1.057, 18.029], [0.444, 7.269, 21.902], [0.443, 5.83, 23.434], [7.445, 7.271, 21.902], [0.512, 6.28, 18.132], [7.453, 2.262, 19.793], [8.794, 10.09, 17.394], [3.987, 4.831, 19.472], [0.494, 7.525, 19.751], [9.194, 9.931, 23.008], [2.217, 8.98, 19.215], [9.234, 7.474, 17.832], [8.918, 2.279, 17.717], [2.196, 6.154, 21.62], [5.697, 9.934, 23.006], [9.196, 8.683, 21.42], [2.181, 7.535, 17.709], [5.727, 3.694, 19.344], [7.406, 6.505, 16.009], [0.444, 2.022, 21.911], [7.446, 2.023, 21.909], [2.194, 9.93, 23.006], [7.45, 3.388, 23.386], [3.932, 7.551, 19.68], [7.44, 7.538, 19.737], [2.193, 4.683, 23.011], [5.698, 0.905, 21.617], [5.642, -0.251, 17.623], [3.946, 5.831, 23.437], [7.448, 8.637, 23.378], [3.975, 6.252, 18.003], [2.194, 8.682, 21.42], [9.252, 4.876, 17.615], [0.161, 8.3, 15.369], [1.367, 10.336, 12.305], [6.138, 4.879, 15.218], [9.114, 5.216, 12.92], [0.43, 0.986, 17.399], [0.536, 0.603, 14.788], [7.222, 8.848, 15.99], [6.897, 1.009, 15.627], [2.026, 4.695, 12.243], [3.563, 7.784, 14.366], [3.915, 5.862, 15.846], [8.552, 4.123, 15.154], [2.524, 3.754, 15.803], [0.27, 3.164, 15.953], [8.76, 1.718, 14.266], [5.316, 9.159, 14.825], [2.201, 5.025, 17.774], [0.401, 4.831, 19.521]]}, "run_times": ["melt and quench of 2 cells with the learned potential PET-MAD, 64 runs (162 atoms): 4,202 to 8,250 s each on 4 vCPUs (AMD EPYC).", "r²SCAN relaxation, 127 runs (162 atoms): 141 to 1,299 s each on 16 vCPUs (AMD EPYC, Intel Xeon).", "HSE06 single point, 4 runs (162 atoms): 503 to 770 s each on 16 vCPUs (AMD EPYC, Intel Xeon)."]}